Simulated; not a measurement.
{"formula": "Ca3Al2Si3O12", "space_group": "Ia-3d", "property": "point defect", "of": {"defect": "B on Si's site"}, "method": {"name": "HSE06 supercell at one k-point, with the atoms held where r²SCAN left them after a search in PBEsol, and corrected for its size", "program": "VASP 6.6.1, with our DFT code for the band gap and the permittivities, and pydefect 0.10.1 for the correction"}, "notes": ["This B has no valence electron left to give once the defect's charge is −1, so at +1 the further holes are on the host's atoms. Only the nearest neighbours are listed, so longer bonds may be left out.", "The remaining notes are on the crystal's structure and ground state.", "The gap in r²SCAN is typically 20 to 30% too narrow, by our tests."], "caution": "Some of these results are doubtful; see the notes after them.", "values": {"host_band_gap_eV": 7.07, "stable_charges": [1, 0, -1], "transition_levels": [{"charges": "+1/0", "above_valence_band_eV": 1.53, "below_conduction_band_eV": 5.54}, {"charges": "0/-1", "above_valence_band_eV": 1.73, "below_conduction_band_eV": 5.34}]}, "structure": {"cell": {"a": 11.846}, "sites": [["Ca", "24c", 0.125, 0, 0.25], ["Al", "16a", 0, 0, 0], ["Si", "24d", 0.375, 0, 0.25], ["O", "96h", 0.0383, 0.0451, 0.6512]], "relaxed_in": "r²SCAN", "starting_structure": "a measured one from the Crystallography Open Database"}, "ground_state": {"method": "r²SCAN", "program": "our DFT code", "energy_above_hull_meV_per_atom": 0, "magnetic_order": "none"}, "notes_on_the_results": {"notes": ["Charges from +3 to −1 were calculated, in a supercell of 80 atoms whose images lie 10.3 Å apart. There, at one mean-value k-point, away from Γ, VASP relaxed 19 defect structures with PBEsol, and then, with r²SCAN, the best at each charge that the defect held. A relaxation stops, often at its first step in the second functional, once it is predicted to gain under 4 meV more in the first or 8 meV in the second, and that gain is counted. One that runs out of steps may have up to 50 meV left. The size correction (after Kumagai and Oba) uses a static permittivity of 8.6.", "VASP then ran HSE06 on four of the defect's structures and on the perfect cell, with the atoms held. Those are the states that were stable in r²SCAN or might become so, and the hybrid hasn't tested any other charge. The valence-band top is the perfect cell's highest level, moved by r²SCAN's step from its k-point to the true top, and the gap of 7.1 eV is HSE06's by our DFT code.", "As the Fermi level rises through the gap, the defect's charge goes from +1 to 0, then −1. (+1/0) lies 1.53 eV above the valence-band top and 5.54 eV below the conduction-band bottom. (0/−1) lies 1.73 eV above the valence-band top and 5.34 eV below the conduction-band bottom.", "Counting from the valence-band top, the study from r²SCAN's energies, in the same gap, has (+2/+1) at 0.46 eV; (+1/0) at 1.21 eV; (0/−1) at 1.88 eV. Not all of that study's levels are settled.", "At a charge of −1, it has 4 O at 1.54 Å, where Si had 4 O at 1.65 Å. At a charge of 0, with one unpaired electron and 90% of the atoms' spin on two O, it has 4 O at 1.48 to 1.54 Å, where Si had 4 O at 1.65 Å. At a charge of +1, it has 4 O at 1.41 to 1.52 Å, where Si had 4 O at 1.65 Å, and lies 0.5 Å off the site, and two O have formed a bond of 1.55 Å.", "At a charge of +2, HSE06 leaves a force of 1.8 eV/Å, net of any in the perfect cell, on an atom of a localised state that misses being stable by 0.01 eV, so that state might gain up to some tenths of an eV by relaxing.", "In r²SCAN another spin lay about as low at a charge of +1. The hybrid wasn't run with that spin, so such a charge may be more stable than it seems here.", "The charge 0 is stable by only 0.10 eV, which is within this method's error, so it may not be stable at all. HSE06 often makes so wide a gap too narrow, by a few tenths of an eV or, in the widest, by over 2 eV, so levels may lie further from one edge or both than is given, and one just inside the true gap may be missed."], "on_the_method": {"known_error": "Only two deep acceptors' levels were checked, which were 0.06 and 0.13 eV deeper than measured."}}, "run_times": {"this_property": ["Our DFT code, r²SCAN single point (80 atoms, 3×3×3 k-mesh): 8 s on 16 vCPUs (AMD EPYC).", "Our DFT code, HSE06 single point (80 atoms, 2×2×2 k-mesh): 2.9 min on 16 vCPUs (AMD EPYC).", "Our DFT code, r²SCAN single point with band energies (80 atoms, 3×3×3 k-mesh, bands at 4 k-points): 12 s on 16 vCPUs (AMD EPYC).", "Our DFT code, r²SCAN DFPT Γ-point phonons, permittivity and Born charges with their ground state (80 atoms, 3×3×3 k-mesh, further k-points of its own for the field's response): 9.0 min on 16 vCPUs (Intel Xeon).", "pydefect, finite-size charge corrections, 25 runs: 2 to 3 s each on 4 vCPUs, summing to 55 s.", "Its runs, timed or not, include those on the perfect crystal, and the semilocal search for the defect's structures."]}}